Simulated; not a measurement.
{"formula": "GaGeBr", "space_group": "Cmcm", "property": "band gap under pressure", "method": {"name": "r²SCAN+rVV10, from cells of slightly less and more volume with the shape and atoms relaxed, at 0 K", "program": "dft", "known_error": "In our tests of r²SCAN on nine mostly stiff crystals without moments, the gap's dE/d ln V was on average 1.0 eV from the measured one and its dE/dP 7 meV per GPa, though a soft crystal's error per GPa can be many times that."}, "notes": ["Its molecules, chains or layers are only weakly bound to one another, so the modulus, and any slope per GPa, is rough."], "caution": "The crystal's structure or ground state is in some doubt; see the notes after the results.", "values": {"gap_slope_with_pressure_meV_per_GPa": 45.0, "gap_slope_with_log_volume_eV": -1.04, "least_direct_gap_slope_with_log_volume_eV": -1.04, "hydrostatic_bulk_modulus_GPa": 23.0}, "structure": {"cell": {"a": 4.248, "b": 19.35, "c": 3.869}, "sites": [["Ga", "4c", 0, 0.099, 0.25], ["Ge", "4c", 0, 0.5383, 0.25], ["Br", "4c", 0, 0.8162, 0.25]], "relaxed_in": "r²SCAN+rVV10", "starting_structure": "a calculated one from the Alexandria database"}, "ground_state": {"method": "r²SCAN+rVV10", "program": "dft", "energy_above_hull_meV_per_atom": 0, "band_gap_eV": 0.53, "magnetic_order": "none"}, "notes_on_the_results": {"notes": ["With 2% less and more volume (steps of 0.02 in ln V), and the shape and atoms relaxed, the pressure changes by +0.52 and −0.41 GPa, which is a bulk modulus of 23.0 GPa. Each 1% of volume changes a by 0.13%, b by 0.76% and c by 0.11%.", "The r²SCAN+rVV10 gap changes by +25 meV when squeezed and by −17 meV when stretched, so dE/d ln V is −1.04 eV and dE/dP is 45.0 meV per GPa.", "The gap stays direct, so the least direct gap has nearly the same slope.", "The remaining notes are on the crystal's structure and ground state.", "At its size, the gap in r²SCAN+rVV10 is typically 20 to 40% too narrow, by our tests, and can be under half the real one."]}, "run_times": {"this_property": ["r²SCAN+rVV10 relaxation in a fixed cell, 6 runs (6 atoms, 270 k-points): from 4 s (1 step) to 37 s (5 steps) on 16 vCPUs, summing to 79 s.", "r²SCAN+rVV10 single point with band energies, 3 runs (6 atoms, bands at 44 k-points): from 9 s (128 k-points) to 10 s (168 k-points) on 4 vCPUs (Intel Xeon), summing to 28 s.", "Together these used 23 vCPU-minutes."]}}